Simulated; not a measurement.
{"material": "amorphous Si₉₁Ca₉ oxynitride with 55% N", "family": "silicate glasses and oxynitrides", "design": {"base": "Si", "second": "Ca", "second_percent": 9, "third": null, "third_percent": 0, "fourth": null, "fourth_percent": 0, "nitrogen": 55}, "nominal_atomic_percent": {"Ca": 3.6, "N": 32.98, "O": 26.99, "Si": 36.43}, "method": "One cell of this glass, which learned potentials quenched from the melt and DFT then relaxed. One cell's values scatter about the glass's. Springs kept the hot anions from pairing. So fast a quench leaves more disorder than a real glass has, and the composition may really crystallise or unmix. VASP then calculated the cells in r²SCAN+rVV10 at one k-point, without spin. A cell counts as relaxed if no force is over 0.15 eV/Å. A learned potential proposes how the ions follow a strain or a field, and directions in which it slides are pinned. That can leave one cell's modulus a fifth too high. The moduli are Voigt's averages, an upper bound. Neighbours are counted within 1.32 times the cation's usual distance to its three nearest anions, and their means are over the cations. The mean bond length averages each kind of bond's median. The formation energy is from the elements' crystals and molecules, whose runs had their own cutoff and k-meshes, with no correction. The electrons' responses are plain r²SCAN's. The spectrum is of independent electrons on a finer mesh, with the empty bands raised by HSE06's shift. Tauc's line is fitted where α is 30,000 to 200,000 per cm, and no gap is given where it ends well below the cells' lowest transitions. The index is at 633 nm, from ε∞ in a finite field, with that spectrum's dispersion.", "check_against_measurements": {"summary": "Against measurements on dense films and bulk glasses of oxides and oxynitrides, this method's mean error, and its root-mean-square error in a change, were: density 1% low and 5% (45 cases); Young's modulus 18% low and 21% (29 cases); index 1% high and 3% (34 cases); dielectric constant κ 3% low and 37% (76 cases); Tauc gap 13% low and 23% (31 cases, and 1 with no value). Over amorphous materials of all sorts, they were 1% high and 2% for 50 bond lengths, and 1% high and 13% for 53 coordination numbers. No formation energy or thermal conductivity was compared.", "properties": {"density": {"bar": "met", "least_change_taken_as_resolved": "12%"}, "Young's modulus": {"bar": "missed, with an error in a change of 21% (23% among films), against a bar of 11% and 64% for predicting no change", "least_change_taken_as_resolved": "26%"}, "refractive index": {"bar": "missed, with an error in a change of 4.1% among films, against a bar of 3.5% and 19% for predicting no change", "least_change_taken_as_resolved": "7%"}, "dielectric constant κ": {"bar": "missed, with an error in a change of 37% (45% among films), against a bar of 15% and 90% for predicting no change", "least_change_taken_as_resolved": "57%"}, "Tauc gap": {"bar": "missed, with an error in a change of 23%, against a bar of 9% and 39% for predicting no change", "least_change_taken_as_resolved": "26%"}, "mean bond length": {"bar": "missed, with an error in a change of 2.7% among films, against a bar of 2% and 22% for predicting no change", "least_change_taken_as_resolved": "4%"}, "mean coordination number": {"bar": "missed, with an error in a change of 13% (15% among films), against a bar of 10% and 69% for predicting no change", "least_change_taken_as_resolved": "17%"}}}, "atoms_in_the_cell": {"Ca": 3, "N": 32, "O": 27, "Si": 36}, "density_g_per_cm3": 2.828, "youngs_modulus_gpa": 167.505, "mean_coordination": 4.103, "mean_bond_length_angstrom": 1.778, "formation_energy_ev_per_atom": -1.909, "bulk_modulus_gpa": 117.582, "shear_modulus_gpa": 66.335, "failures": [], "structure_from_the_learned_potential": {"cubic_cell_side_angstrom": 10.577, "positions_angstrom": {"Ca": [[1.682, 2.387, 10.524], [0.133, 6.0, 0.864], [8.263, 0.322, 9.132]], "N": [[6.562, 7.783, 9.521], [2.73, 6.57, 1.196], [5.046, 7.929, 0.859], [4.201, 7.276, 3.548], [3.557, 0.604, 0.389], [8.658, 1.964, 7.551], [10.373, 8.187, 1.251], [10.202, 9.996, 9.74], [4.038, 4.497, 2.852], [2.013, 0.684, 8.679], [5.823, 5.109, 4.819], [3.585, 5.676, 5.743], [7.798, 0.508, 5.216], [3.282, 9.394, 2.58], [2.471, 8.61, 5.21], [9.632, 1.911, 3.285], [5.075, 1.655, 8.866], [2.851, 4.256, 0.166], [10.299, 3.227, 9.448], [3.412, 2.722, 6.879], [9.997, 4.521, 6.996], [6.286, 9.803, 7.316], [6.014, 6.969, 7.002], [6.133, 10.49, 10.215], [9.897, 4.569, 4.049], [7.422, 3.958, 2.621], [9.13, 10.142, 2.767], [0.479, 9.354, 7.182], [5.388, 2.614, 1.176], [0.991, 0.303, 1.449], [3.087, 1.765, 2.776], [7.89, 3.377, 5.276]], "O": [[8.707, 7.394, 3.181], [6.043, 1.919, 6.518], [4.08, 9.591, 8.7], [9.17, 1.464, 0.647], [8.374, 8.648, 7.71], [0.078, 10.491, 4.87], [2.033, 9.057, 10.305], [5.398, 4.293, 7.486], [9.76, 7.949, 5.572], [9.961, 6.816, 8.151], [7.25, 8.502, 5.011], [7.635, 3.415, 10.459], [5.072, 9.798, 4.802], [0.696, 2.145, 7.098], [5.536, 2.572, 3.913], [1.309, 6.131, 9.416], [2.349, 0.431, 6.011], [9.71, 3.875, 1.408], [1.775, 3.84, 5.047], [1.455, 6.293, 4.23], [4.126, 6.322, 9.364], [8.208, 6.014, 5.452], [6.015, 5.33, 0.459], [1.389, 4.519, 2.425], [1.897, 4.599, 7.682], [7.643, 8.785, 1.201], [1.333, 6.8, 6.783]], "Si": [[6.585, 3.891, 1.05], [0.617, 10.297, 8.512], [0.627, 5.722, 7.836], [4.418, 5.656, 4.065], [9.06, 4.638, 5.581], [9.993, 2.976, 7.796], [6.554, 9.865, 5.556], [2.768, 5.814, 10.102], [7.664, 1.949, 6.22], [0.982, 4.756, 3.978], [9.818, 8.108, 7.203], [2.19, 1.557, 7.139], [9.227, 0.446, 4.226], [5.414, 10.527, 8.554], [5.446, 6.678, 10.267], [2.839, 4.896, 1.715], [2.684, 4.193, 6.345], [5.09, 1.364, 0.042], [9.102, 3.519, 2.936], [3.729, 7.805, 1.918], [4.415, 2.721, 2.721], [6.781, 8.108, 7.854], [9.203, 3.03, 0.074], [8.99, 8.596, 2.097], [6.347, 8.88, 0.275], [6.627, 3.764, 4.161], [3.847, 8.907, 4.163], [2.25, 6.94, 5.494], [9.967, 0.837, 1.962], [8.438, 7.446, 4.772], [2.988, 10.221, 9.689], [0.563, 9.426, 0.465], [2.745, 0.373, 1.976], [5.422, 5.595, 6.453], [1.295, 9.81, 5.707], [5.011, 2.703, 7.489]]}}, "structure_relaxed_by_dft": {"cubic_cell_side_angstrom": 10.57, "positions_angstrom": {"Ca": [[1.677, 2.379, 10.532], [0.122, 5.991, 0.837], [8.259, 0.314, 9.126]], "N": [[6.557, 7.782, 9.511], [2.729, 6.562, 1.191], [5.037, 7.923, 0.85], [4.2, 7.271, 3.545], [3.551, 0.604, 0.391], [8.652, 1.966, 7.562], [10.359, 8.175, 1.226], [10.2, 10.01, 9.725], [4.037, 4.495, 2.854], [2.027, 0.684, 8.667], [5.811, 5.098, 4.829], [3.578, 5.679, 5.746], [7.791, 0.512, 5.217], [3.287, 9.387, 2.58], [2.466, 8.602, 5.208], [9.612, 1.907, 3.281], [5.081, 1.66, 8.863], [2.839, 4.249, 0.164], [10.304, 3.243, 9.451], [3.418, 2.726, 6.875], [9.994, 4.521, 6.993], [6.289, 9.799, 7.31], [6.002, 6.986, 6.978], [6.121, 10.481, 10.217], [9.891, 4.564, 4.051], [7.413, 3.962, 2.622], [9.135, 10.126, 2.768], [0.485, 9.35, 7.177], [5.384, 2.615, 1.182], [0.99, 0.297, 1.45], [3.075, 1.774, 2.768], [7.89, 3.371, 5.274]], "O": [[8.707, 7.374, 3.172], [6.044, 1.92, 6.519], [4.079, 9.582, 8.689], [9.164, 1.461, 0.646], [8.375, 8.65, 7.698], [0.081, 10.493, 4.864], [2.029, 9.049, 10.298], [5.412, 4.298, 7.491], [9.759, 7.944, 5.566], [9.944, 6.812, 8.16], [7.252, 8.507, 4.989], [7.631, 3.415, 10.455], [5.066, 9.79, 4.807], [0.688, 2.132, 7.102], [5.533, 2.566, 3.916], [1.31, 6.129, 9.406], [2.348, 0.437, 5.996], [9.708, 3.868, 1.41], [1.78, 3.825, 5.042], [1.454, 6.28, 4.235], [4.126, 6.313, 9.349], [8.199, 6.013, 5.45], [6.01, 5.33, 0.467], [1.391, 4.5, 2.422], [1.895, 4.602, 7.675], [7.635, 8.781, 1.212], [1.313, 6.808, 6.785]], "Si": [[6.578, 3.89, 1.055], [0.62, 10.308, 8.497], [0.617, 5.715, 7.837], [4.416, 5.652, 4.067], [9.051, 4.639, 5.582], [9.986, 2.978, 7.799], [6.553, 9.863, 5.553], [2.77, 5.806, 10.093], [7.665, 1.949, 6.224], [0.979, 4.744, 3.975], [9.824, 8.102, 7.2], [2.193, 1.561, 7.131], [9.217, 0.442, 4.224], [5.415, 10.519, 8.547], [5.445, 6.675, 10.256], [2.837, 4.887, 1.714], [2.684, 4.192, 6.341], [5.084, 1.364, 0.047], [9.093, 3.519, 2.94], [3.726, 7.798, 1.915], [4.411, 2.72, 2.727], [6.784, 8.106, 7.843], [9.198, 3.028, 0.074], [8.99, 8.581, 2.094], [6.346, 8.872, 0.281], [6.624, 3.761, 4.167], [3.843, 8.898, 4.164], [2.242, 6.934, 5.502], [9.964, 0.834, 1.966], [8.436, 7.442, 4.763], [2.99, 10.21, 9.685], [0.558, 9.42, 0.453], [2.739, 0.371, 1.979], [5.422, 5.597, 6.456], [1.293, 9.804, 5.7], [5.014, 2.709, 7.49]]}}, "run_times": ["melt and quench on the learned potential PET-MAD-S 1.6 (with VASP's single points, to correct its pressure), 6 runs (97 to 102 atoms): 4,481 to 6,659 s each on 4 vCPUs (AMD EPYC, Intel Xeon).", "r²SCAN+rVV10 relaxation in VASP, 6 runs (97 to 102 atoms): 191 to 667 s each on 16 vCPUs (AMD EPYC, Intel Xeon).", "r²SCAN response to a field in VASP, 4 runs (97 to 102 atoms): 494 to 1,414 s each on 16 vCPUs (AMD EPYC, Intel Xeon).", "r²SCAN+rVV10 force constants in VASP, 4 runs (97 to 102 atoms): 446 to 702 s each on 16 vCPUs (AMD EPYC).", "r²SCAN+rVV10 elastic constants in VASP, 6 runs (97 to 102 atoms): 534 to 1,024 s each on 16 vCPUs (AMD EPYC, Intel Xeon).", "HSE06 levels in VASP, 4 runs (97 to 102 atoms): 85 to 218 s each on 16 vCPUs (AMD EPYC, Intel Xeon).", "r²SCAN optical spectrum in VASP, 4 runs (97 to 102 atoms): 436 to 626 s each on 16 vCPUs (AMD EPYC, Intel Xeon)."]}